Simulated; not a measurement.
{"formula": "Na2CeTeO6", "space_group": "R-3", "property": "band gap", "method": {"name": "HSE06, without phonons or spin–orbit coupling, but for the values that name the coupling", "program": "dft", "known_error": "In our three tests on gaps that end in an empty f level, HSE06 without spin–orbit coupling lay 0 to 1.1 eV above the measured optical gap."}, "notes": ["The change that spin–orbit coupling makes to the gap is from HSE06 made self-consistent with it.", "Coordinates of k are in the reciprocal axes of the conventional cell."], "structure": {"cell": {"a": 5.706, "c": 14.038}, "sites": [["Na", "6c", 0, 0, 0.2597], ["Ce", "3a", 0, 0, 0], ["Te", "3b", 0, 0, 0.5], ["O", "18f", 0.0306, 0.4296, 0.2459]], "relaxed_in": "r²SCAN", "starting_structure": "a calculated one from the Alexandria database"}, "values": {"band_gap_eV": 3.69, "gap_type": "indirect", "valence_top_at": "zone-boundary point k = (0.5, 0, 0.5)", "conduction_bottom_at": "zone-boundary point k = (0, 0, 1.5)", "least_direct_gap_eV": 3.83, "least_direct_gap_at": "zone-boundary point k = (0.5, 0, 0.5)", "band_gap_with_spin_orbit_eV": 3.66, "least_direct_gap_with_spin_orbit_eV": 3.77}, "ground_state": {"method": "r²SCAN", "program": "dft", "energy_above_hull_meV_per_atom": 21, "band_gap_eV": 2.27, "band_gap_with_spin_orbit_eV": 2.18, "magnetic_order": "none"}, "run_times": {"this_property": ["HSE06 single point with band energies, 2 runs (10 atoms, bands at 2 k-points): 14 s (3×3×3 k-mesh) and 37 s (4×4×4 k-mesh) on 16 vCPUs (Intel Xeon).", "HSE06+SOC single point with band energies (10 atoms, 3×3×3 k-mesh, bands at 2 k-points): 60 s on 16 vCPUs (Intel Xeon).", "Together these used 30 vCPU-minutes."]}}